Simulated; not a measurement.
{"formula": "HfZrNbAu", "space_group": "P4mm", "property": "electric field gradients and quadrupole couplings", "method": {"name": "r²SCAN", "program": "dft", "known_error": "These runs use's own PAW data, which differ from the ground state's."}, "notes": ["The gradients are for atoms at rest. Vzz is the tensor's principal value of largest size. A coupling is the size of eQVzz/h, for the isotope's tabulated quadrupole moment Q (Stone, IAEA, INDC(NDS)-0833, 2021).", "Spin–orbit coupling is left out, which can move the gradients at and beside Hf and Au. In our tests it moved some heavy elements' by next to nothing, and Bi's in Bi₂Se₃ by over half."], "caution": "Some of these results are doubtful; see the notes after them.", "values": {"sites": {"Hf": {"Vzz_1e21_V_per_m2": 9.56, "asymmetry": 0.0, "isotope": "177Hf", "quadrupole_coupling_size_MHz": 779, "highest_NQR_line_MHz": 167}, "Zr": {"Vzz_1e21_V_per_m2": 3.58, "asymmetry": 0.0, "isotope": "91Zr", "quadrupole_coupling_size_MHz": 15.2, "highest_NQR_line_MHz": 4.57}, "Nb": {"Vzz_1e21_V_per_m2": 10.4, "asymmetry": 0.0, "isotope": "93Nb", "quadrupole_coupling_size_MHz": 80.7, "highest_NQR_line_MHz": 13.4}, "Au": {"Vzz_1e21_V_per_m2": -27.7, "asymmetry": 0.0, "Vzz_axis": "along c", "isotope": "197Au", "quadrupole_coupling_size_MHz": 366, "highest_NQR_line_MHz": 183}}}, "structure": {"cell": {"a": 3.429, "c": 6.712}, "sites": [["Hf", "1a", 0, 0, 0], ["Zr", "1a", 0, 0, 0.4883], ["Nb", "1b", 0.5, 0.5, 0.2426], ["Au", "1b", 0.5, 0.5, 0.7484]], "relaxed_in": "r²SCAN", "starting_structure": "a calculated one from the Alexandria database"}, "ground_state": {"method": "r²SCAN", "program": "dft", "energy_above_hull_meV_per_atom": 54, "magnetic_order": "none"}, "notes_on_the_results": {"notes": ["By Löwdin's projections in the DFT code, Au's d orbitals hold 9.52 electrons, and dxy + dx²−y² − (dxz + dyz)/2 − dz² is +0.03, with z along the axis of Vzz. These counts move charge from anions to cations, so they compare only between sites with like neighbours, and to about 0.03 electron. A positive imbalance makes Vzz more positive, but uneven p orbitals, which aren't counted, often outweigh it.", "The gradient at Au is less sure than the known error says. Those of linear gold(I) were 11 to 38% too small, and those of square-planar gold(III) up to 1.9 mm/s off, most of all where the measured one is near zero.", "At Hf, Zr and Nb, a coarser mesh of k-points may change the gradient by up to a quarter, or by 0.04 × 10²¹ V/m² where it is small."]}, "run_times": {"this_property": ["r²SCAN single point with electric field gradients (4 atoms, 12,672 k-points): 4.2 min on 4 vCPUs (Intel Xeon).", "r²SCAN single point with electric field gradients on a coarser k-mesh as a check (4 atoms, 5,054 k-points): 1.7 min on 4 vCPUs (Intel Xeon).", "r²SCAN single point (4 atoms, 2,700 k-points): 26 s on 4 vCPUs (AMD EPYC).", "Together these used 25 vCPU-minutes."]}}